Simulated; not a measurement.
{"material": "A free film of monoclinic (P2₁/c) HfO2 with (001) faces, 6 layers of cations thick, at its crystal's own lattice, with 2 × (O added as a peroxide) on each face of the cell", "series": ["A free film of monoclinic (P2₁/c) HfO2 with (001) faces, 6 layers of cations thick, at its crystal's own lattice, with both faces ended alike. What changes is the ending.", "A free film of monoclinic (P2₁/c) HfO2 with (001) faces, 6 layers of cations thick, at its crystal's own lattice, with n × (O added as a peroxide) on each face of the cell. What changes is the number n.", "A free film of a compound in the phase monoclinic (P2₁/c) with (001) faces, 6 layers of cations thick, at its crystal's own lattice, with 2 × (O added as a peroxide) on each face of the cell. What changes is the compound.", "A free film of HfO2 with faces that come from the fluorite cube's {100}, 6 layers of cations thick, at its crystal's own lattice, with 2 × (O added as a peroxide) on each face of the cell. What changes is the phase and its face."], "method": "Plane-wave PAW DFT in VASP 6.6.1, with static nuclei and a 600 eV cutoff, on a neutral periodic film of Hf12O28 with 14 Å of vacuum and a dipole correction. It was cut from the crystal's r²SCAN+rVV10 structure (indexed on a cell of 5.087, 5.183 and 5.249 Å at 90.0°, 99.3° and 90.0°), with a face of 5.087 × 5.183 Å at 90.0°. Energies are on a 2×2 k-mesh that is shifted off Γ. Levels are on a 2×2 one with Γ, which can miss a band's edge, and so are HSE06's energies, as differences from r²SCAN+rVV10's. One-shot HSE06 is HSE06's energy and levels on r²SCAN+rVV10's orbitals, without self-consistency. There is no vibrational energy, substrate or electrode. The learned potential PET-MAD, with an electrostatic term of ours, relaxed 399 arrangements of a face on 1 cut of the crystal, with the inside held, and then 41 whole films. With its steps, r²SCAN+rVV10 relaxed 1 structure. No larger cell was searched, and no other phase unless the film fell into it. Every atom was free, with no symmetry. The other functionals' values are single points on that structure and on its crystal's. By our own marks, a film keeps its phase if at most a twentieth of its middle layers' bonds break, as few are new, and as vectors they lie within 0.42 Å of the crystal's on average. A bond that moves by over 1.2 Å counts as broken.", "known_errors": ["We have no measured energy for this sort of ending.", "The crystals' ionisation energies in HSE06, one-shot or self-consistent, against 9 from photoemission on oxides and GaN: 7% off on average (our mark is 10%), and 3 are too large in size; the changes between them are 71% off (mark 50%), and 24 of 27 go the right way. This missed our marks.", "A search with twice the effort, from another seed, found a lower form, by over 0.02 J/m², in 3 of 34 films with an ending or moved ions that keep their phase. The largest gain was 0.09 J/m², or 8% of their mean surface energy.", "The records give the forms so found, but a film with no such start may have missed as much.", "In PBEsol, Quantum ESPRESSO's energies for each area differ from VASP's by 1.1% on average, in 82 of our bare films.", "On average over the 348 of our bare HfO2 films that had both, one-shot HSE06 differs from self-consistent HSE06 by 0.3% in the energy for each area, +0.05 eV (+0.6%) in the ionisation energy and +0.13 eV (+2.5%) in the gap.", "Another code, our DFT code, with its own PAW files, puts the polar, antipolar and tetragonal crystals' r²SCAN+rVV10 energies over the monoclinic's within 2.1 meV per cation of VASP's, and within 3.5%."], "thickness_at_the_crystal's_density_nm": 1.55, "r²SCAN+rVV10_phase": "Of the 42 bonds that its middle has as cut, it has broken 0, and it has made 0 new. As vectors they lie 0.13 Å from the crystal's. The coordination there is 6.6. So it keeps its phase.", "energies": {"about": "The film's energy over that of its crystal and the gases, for the area of its two faces, so it's their mean. The cell takes up 2 O2, as free molecules at 0 K.", "surface_energy_J_per_m2": {"r²SCAN+rVV10": 2.305, "r²SCAN": 2.167, "PBEsol": 1.915, "LDA": 1.848, "one-shot HSE06": 2.179, "HSE06": 2.167, "spread_as_percent_of_the_main_value": 20}, "the_compound's_usual_phase": "monoclinic (P2₁/c)", "the_film's_energy_over_that_phase's_crystal_and_the_gases_meV_per_cation": {"r²SCAN+rVV10": 632.1, "r²SCAN": 594.4, "PBEsol": 525.3, "LDA": 506.9, "one-shot HSE06": 597.6, "HSE06": 594.3}, "coverage": "7.59 × (O added as a peroxide) per nm²", "energy_of_the_change_from_the_bare_film_eV": {"for": "each (O added as a peroxide)", "r²SCAN+rVV10": 0.223, "r²SCAN": 0.329, "PBEsol": 0.178, "LDA": -0.115, "one-shot HSE06": 0.463, "HSE06": 0.456, "methods_agree_on_the_sign": "no"}}, "r²SCAN+rVV10_stress": {"about": "The film's stress beyond its crystal's, as the mean of its two faces. It's positive where a face would shrink, and x is along the cell's first axis.", "surface_stress_N_per_m": {"xx": -0.96, "yy": 2.71, "xy": 2.55}}, "levels_eV": {"the_top's_vacuum_over_the_bottom's": {"r²SCAN+rVV10": 0.0, "r²SCAN": 0.0, "PBEsol": 0.0, "LDA": 0.0, "HSE06": 0.0}, "about_the_edges": "Against the vacuum beside each face. The film's own edges are its last filled and first empty levels, wherever in the film they lie. The crystal's edges are those of the bulk, placed by the mean potential at the middle layers' cations, so they leave out surface states and confinement.", "the_film's_own_edges": {"r²SCAN+rVV10": {"top": {"ionisation_energy": 7.7, "electron_affinity": 4.16}, "bottom": {"ionisation_energy": 7.69, "electron_affinity": 4.16}, "gap": 3.53}, "one-shot HSE06": {"top": {"ionisation_energy": 8.57, "electron_affinity": 3.68}, "bottom": {"ionisation_energy": 8.57, "electron_affinity": 3.68}, "gap": 4.89}, "HSE06": {"top": {"ionisation_energy": 8.59, "electron_affinity": 3.86}, "bottom": {"ionisation_energy": 8.59, "electron_affinity": 3.86}, "gap": 4.73}}, "the_crystal's_edges": {"r²SCAN+rVV10": {"top": {"ionisation_energy": 8.9, "electron_affinity": 4.34}, "bottom": {"ionisation_energy": 8.9, "electron_affinity": 4.34}, "gap": 4.55}, "one-shot HSE06": {"top": {"ionisation_energy": 9.64, "electron_affinity": 3.88}, "bottom": {"ionisation_energy": 9.64, "electron_affinity": 3.88}, "gap": 5.76}, "HSE06": {"top": {"ionisation_energy": 9.71, "electron_affinity": 4.06}, "bottom": {"ionisation_energy": 9.71, "electron_affinity": 4.06}, "gap": 5.66}}, "change_in_the_crystal's_ionisation_energy_from_the_bare_film_as_the_faces'_mean": {"r²SCAN+rVV10": 1.12, "one-shot HSE06": 1.12, "HSE06": 1.21, "methods_agree_on_the_sign": "yes"}, "a_triplet's_energy_over_this_state_in_r²SCAN+rVV10": "about 3.1. "}, "r²SCAN+rVV10_structure": {"about": "Coordinations are Hoppe's effective ones, with their weighted bond lengths. An anion's charge is Bader's, with its hydrogens'. A face's anions are those down to 1.2 Å under its outer layer of cations.", "space_group_within_0.05_A": "P-1", "its_cut_leaves_two_like_faces": true, "the_crystal": {"coordination": 6.8, "bond_A": 2.125, "bader_charge_e": 2.65, "anions": ["4 O on 3 cations at 2.08 Å, -1.30 e", "4 O on 4 cations at 2.19 Å, -1.35 e"]}, "layers_of_cations_from_the_top": {"coordination": [6.6, 6.5, 6.6, 6.6, 6.5, 6.6], "bond_A": [2.102, 2.12, 2.122, 2.122, 2.12, 2.102], "bader_charge_e": [2.61, 2.65, 2.65, 2.65, 2.65, 2.61]}, "spacings_between_them_A": [2.619, 2.623, 2.619, 2.623, 2.619], "their_changes_from_the_crystal's_percent": [1.1, 1.3, 1.1, 1.3, 1.1], "each_face's_anions_and_any_foreign_ones_inside": {"top": ["1 O on 3 cations at 2.05 Å, -1.28 e", "1 O on 4 cations at 2.23 Å, -1.36 e", "1 O of a peroxide on 1 cation at 2.01 Å, -0.52 e", "3 O of a peroxide on 2 cations at 2.13 Å, -0.69 e"], "bottom": ["1 O on 3 cations at 2.05 Å, -1.28 e", "1 O on 4 cations at 2.23 Å, -1.36 e", "1 O of a peroxide on 1 cation at 2.01 Å, -0.52 e", "3 O of a peroxide on 2 cations at 2.13 Å, -0.69 e"]}, "cell_A": [[5.087, 0.0, 0.0], [0.0, 5.183, 0.0], [0.0, 0.0, 30.6]], "fractional_positions": {"O": "0.7484 0.1585 0.7715; 0.4544 0.6056 0.7513; 0.2437 0.8093 0.7497; 0.9288 0.2005 0.7341; 0.8440 0.7082 0.6920; 0.4577 0.2376 0.6790; 0.3706 0.7464 0.6644; 0.0005 0.3155 0.6486; 0.9159 0.8137 0.6088; 0.5440 0.2520 0.5910; 0.4553 0.7421 0.5807; 0.0843 0.1825 0.5619; 0.9974 0.6815 0.5241; 0.6286 0.2442 0.5047; 0.5373 0.7551 0.4953; 0.1685 0.3178 0.4760; 0.0817 0.8168 0.4382; 0.7107 0.2572 0.4193; 0.6220 0.7473 0.4090; 0.2500 0.1857 0.3912; 0.1656 0.6840 0.3514; 0.7954 0.2532 0.3356; 0.7083 0.7619 0.3210; 0.3220 0.2914 0.3080; 0.2372 0.7990 0.2659; 0.9222 0.1902 0.2503; 0.7116 0.3939 0.2487; 0.4178 0.8411 0.2285", "Hf": "0.6004 0.9533 0.7213; 0.1589 0.4899 0.7069; 0.6776 0.5409 0.6346; 0.2365 0.0414 0.6224; 0.7586 0.9565 0.5494; 0.3226 0.4572 0.5362; 0.8434 0.5422 0.4639; 0.4074 0.0428 0.4506; 0.9294 0.9580 0.3776; 0.4883 0.4585 0.3654; 0.0071 0.5097 0.2931; 0.5656 0.0463 0.2787"}}, "run_times": ["a crystal's r²SCAN+rVV10 relaxation in VASP, with steps from PET-MAD, 3 runs (12 to 24 atoms): 415 to 482 s each on 16 vCPUs (AMD EPYC).", "a search of the faces with the learned potential PET-MAD, 5 runs (36 to 40 atoms): 132 to 230 s each on 16 vCPUs (AMD EPYC, Intel Xeon).", "a film's r²SCAN+rVV10 relaxation in VASP, with steps from PET-MAD, 2 runs (36 to 40 atoms): 463 to 607 s each on 16 vCPUs (AMD EPYC, Intel Xeon).", "relaxations with the learned potential PET-MAD, 2 runs (36 to 40 atoms): 30 to 46 s each on 8 vCPUs (AMD EPYC).", "a film's single points in VASP, in r²SCAN+rVV10, r²SCAN, PBEsol and the LDA, with Bader's charges by critic2, 2 runs (36 to 40 atoms): 559 to 705 s each on 16 vCPUs (AMD EPYC).", "a film's r²SCAN+rVV10 single point in VASP, as a triplet, 2 runs (36 to 40 atoms): 934 to 1,562 s each on 16 vCPUs (AMD EPYC).", "a film's one-shot HSE06 single point in VASP, after one in r²SCAN+rVV10, 2 runs (36 to 40 atoms): 265 to 509 s each on 16 vCPUs (AMD EPYC, Intel Xeon).", "a film's HSE06 single point in VASP, after one in r²SCAN+rVV10, 2 runs (36 to 40 atoms): 1,629 to 2,492 s each on 32 vCPUs (AMD EPYC, Intel Xeon).", "a crystal's single points in VASP, in r²SCAN+rVV10, r²SCAN, PBEsol and the LDA, with Bader's charges by critic2 (12 atoms): 188 s on 8 vCPUs (AMD EPYC).", "a crystal's one-shot HSE06 single point in VASP, after one in r²SCAN+rVV10, 2 runs (12 atoms): 135 to 137 s each on 8 vCPUs (AMD EPYC).", "a crystal's HSE06 single point in VASP, after one in r²SCAN+rVV10 (12 atoms): 495 s on 16 vCPUs (AMD EPYC).", "a crystal's single points in VASP, in r²SCAN+rVV10, r²SCAN, PBEsol and the LDA, with Bader's charges by critic2 (12 atoms): 176 s on 16 vCPUs (AMD EPYC).", "a crystal's HSE06 single point in VASP, after one in r²SCAN+rVV10 (12 atoms): 583 s on 32 vCPUs (AMD EPYC).", "a crystal's r²SCAN+rVV10 relaxation in VASP, with steps from PET-MAD, 6 runs (12 atoms): 264 to 519 s each on 8 vCPUs (AMD EPYC).", "a molecule's r²SCAN+rVV10 relaxation in VASP, with steps from PET-MAD, and its single points in the other functionals (2 atoms): 832 s on 16 vCPUs (AMD EPYC)."]}